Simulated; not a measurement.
{"formula": "Bi2OS2", "space_group": "P4/nmm", "property": "orbital make-up of the electronic states", "method": {"name": "r²SCAN+rVV10, with Löwdin's projections of the states", "program": "our DFT code", "known_error": "In our tests on 61 crystals, our DFT code and VASP agreed within 0.05 eV on a centre and 1 point on a share nine times in ten, but another choice of orbitals often changes a share by 10 to 60% of itself, and typically moves a centre by 0.1 eV, or by 0.3 for an early metal's d and 0.7 for a metal's p."}, "notes": ["Our DFT code projects the states on free atoms' orbitals, made orthogonal by Löwdin's method, and our own script averages over energy, so counts and shares are approximate.", "A shell's centre is the mean energy of the middle 80% of its filled states, over all its element's atoms, and its marks are the means around their 10% and 90% points. Its count includes its share of the bonds, so a formally empty shell has one too.", "What a shell has below the lowest energy that is counted, as in the 2s bands of N, O and F, is left out, so its count can be short.", "Energies are from the valence-band top, and states are counted down to −12 eV, or −17 for Bi 6s. A shell may have gaps between its marks, so its centre is a mean and needn't be a level. Weight in a distant band can pull a mark far out, and the centre too.", "The shares of the highest filled and the lowest empty state are means over any states that are degenerate with them. Those within 0.3 eV can differ, since a flatter band nearby can outweigh that state.", "The rest of the states lies in shells that aren't named, such as most elements' outer s, or in no orbital, as between the atoms.", "These states are calculated without spin–orbit coupling, which would split Bi 6p, and could mix or swap the make-up of the band edges.", "The remaining notes are on the crystal's structure and ground state.", "The ground state's two gaps alone don't show whether spin–orbit coupling has inverted the bands.", "Without spin–orbit coupling, the gap in r²SCAN+rVV10 of a compound of Pb, Bi or Po can be far wider than the real one, as it is in PbTe and Bi₂Te₃.", "With spin–orbit coupling a gap in r²SCAN+rVV10 is usually too narrow, unless the bands are inverted, so it needn't be nearer the real one than the gap without."], "values": {"filled_shells": {"Bi 6s": {"electrons_per_atom": 1.9, "centre_eV": -9.61, "lower_mark_eV": -13.2, "upper_mark_eV": -2.3}, "Bi 6p": {"electrons_per_atom": 1.7, "centre_eV": -3.72, "lower_mark_eV": -5.6, "upper_mark_eV": -1.7}, "O 2p": {"electrons_per_atom": 4.9, "centre_eV": -3.35, "lower_mark_eV": -6.6, "upper_mark_eV": -1.4}, "S 3p": {"electrons_per_atom": 4.7, "centre_eV": -2.23, "lower_mark_eV": -5.0, "upper_mark_eV": -0.8}}, "shares_within_0.3_eV_of_the_valence_band_top_percent": {"S 3p": 68, "Bi 6s": 18, "Bi 6p": 6, "O 2p": 5, "the rest": 2}, "shares_within_0.3_eV_of_the_conduction_band_bottom_percent": {"Bi 6p": 60, "S 3p": 16, "Bi 6s": 3, "O 2p": 2, "the rest": 18}, "shares_of_the_highest_filled_state_percent": {"S 3p": 71, "Bi 6s": 21, "O 2p": 4, "Bi 6p": 3, "the rest": 1}, "shares_of_the_lowest_empty_state_percent": {"Bi 6p": 59, "S 3p": 14, "O 2p": 3, "Bi 6s": 3, "the rest": 21}}, "structure": {"origin_choice": 2, "cell": {"a": 3.948, "c": 13.913}, "sites": [["Bi", "2c", 0.25, 0.25, 0.0898], ["Bi", "2c", 0.25, 0.25, 0.6331], ["O", "2a", 0.75, 0.25, 0], ["S", "2c", 0.25, 0.25, 0.3924], ["S", "2c", 0.25, 0.25, 0.8129]], "relaxed_in": "r²SCAN+rVV10", "starting_structure": "a calculated one from the Materials Project"}, "ground_state": {"method": "r²SCAN+rVV10", "program": "our DFT code", "energy_above_hull_meV_per_atom": 0, "magnetic_order": "none"}, "run_times": {"this_property": ["Our DFT code, r²SCAN+rVV10 single point with density of states (10 atoms, 147 k-points, 784-point k-mesh for the density of states): 7 s on 16 vCPUs (AMD EPYC)."]}}